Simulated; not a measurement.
{"formula": "As2SeS2", "space_group": "P2_1/c", "property": "electric field gradients and quadrupole couplings", "method": {"name": "r²SCAN+rVV10", "program": "dft", "known_error": "In our tests on 74 crystals, 83 quadrupole couplings of various elements lay typically 10% from the measured ones, and within 25% four times in five, though small ones can be far off."}, "notes": ["The gradients are for atoms at rest. Vzz is the tensor's principal value of largest size. A coupling is the size of eQVzz/h, for the isotope's tabulated quadrupole moment Q (Stone, IAEA, INDC(NDS)-0833, 2021). A site's number counts its element's sites in the structure's order.", "The remaining notes are on the crystal's structure and ground state.", "The gap in r²SCAN+rVV10 is typically 20 to 30% too narrow, by our tests."], "caution": "The crystal's structure or ground state is in some doubt; see the notes after the results.", "values": {"sites": {"As1": {"Vzz_1e21_V_per_m2": -15.7, "asymmetry": 0.16, "Vzz_axis": "along a", "isotope": "75As", "quadrupole_coupling_size_MHz": 118, "highest_NQR_line_MHz": 59.3}, "As2": {"Vzz_1e21_V_per_m2": -16.4, "asymmetry": 0.15, "Vzz_axis": "at 55° to its shortest bond (to S)", "isotope": "75As", "quadrupole_coupling_size_MHz": 123, "highest_NQR_line_MHz": 61.8}, "Se": {"Vzz_1e21_V_per_m2": -37.2, "asymmetry": 0.42}, "S1": {"Vzz_1e21_V_per_m2": -17.5, "asymmetry": 0.62, "isotope": "33S", "quadrupole_coupling_size_MHz": 29.4, "highest_NQR_line_MHz": 15.6}, "S2": {"Vzz_1e21_V_per_m2": -19.3, "asymmetry": 0.57, "isotope": "33S", "quadrupole_coupling_size_MHz": 32.3, "highest_NQR_line_MHz": 17.0}}}, "structure": {"cell": {"a": 4.483, "b": 9.459, "c": 11.922, "beta": 107.48}, "sites": [["As", "4e", 0.053, 0.1288, 0.2786], ["As", "4e", 0.288, 0.673, 0.9832], ["Se", "4e", 0.1803, 0.0825, 0.6633], ["S", "4e", 0.0603, 0.7044, 0.5987], ["S", "4e", 0.3688, 0.6313, 0.3831]], "relaxed_in": "r²SCAN+rVV10", "starting_structure": "a calculated one from the Materials Project"}, "ground_state": {"method": "r²SCAN+rVV10", "program": "dft", "energy_above_hull_meV_per_atom": 20, "magnetic_order": "none"}, "notes_on_the_results": {"notes": ["By Löwdin's projections, As1's p orbital along the axis of Vzz holds 1.10 electrons, and the two across it 0.84 each on average; As2's p orbital along the axis of Vzz holds 1.11 electrons, and the two across it 0.84 each on average. These counts move charge from anions to cations, so they compare only between sites with like neighbours, and to about 0.03 electron. In our tests such counts followed large changes of a gradient, but not always those of about 10%.", "The remaining notes are on the crystal's structure and ground state.", "The crystal's relaxation moved far from the starting structure.", "The crystal lies 20 meV per atom above another structure of this formula, one from our own calculations in space group P2_1/c too but with its atoms arranged differently."]}, "run_times": {"this_property": ["r²SCAN+rVV10 single point with electric field gradients (20 atoms, 84 k-points): 15 s on 16 vCPUs (AMD EPYC).", "r²SCAN+rVV10 single point (20 atoms, 84 k-points): 23 s on 16 vCPUs (AMD EPYC).", "Together these used 10 vCPU-minutes."]}}